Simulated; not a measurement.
{"formula": "In5S7", "space_group": "C2/m", "property": "relaxed structure and formation energy", "method": {"name": "r²SCAN", "program": "dft", "known_error": "On compounds other than oxides and halides in our tests, it missed measured formation enthalpies by 0.06 eV per atom and volumes by 1.6% on average. Its competing phases and elements may have used any of our builds. Put on one zero, their energies agreed within 0.13 meV per atom in nine of ten, but about one magnetic run in fifty ended in another state."}, "notes": ["A learned potential took the relaxation's first steps, and DFT finished it. No distortion of lower symmetry was looked for, except any that an order of spins or orbitals brings, so the crystal may be unstable against one.", "The hull is built from a list of measured and predicted phases of these elements, in the same method. Most of those were relaxed by a learned potential and then loosely by DFT, which in a few left the potential's cell as it was.", "The states at the Fermi level are averaged over about 0.1 eV.", "A label such as In1 counts that element's sites, in the structure's order.", "The formation energy is relative to tetragonal In and orthorhombic S₈.", "Our list of phases has no other structure of this formula, so none was compared."], "structure": {"cell": {"a": 12.729, "b": 3.791, "c": 11.474, "beta": 97.62}, "sites": [["In", "2a", 0, 0, 0], ["In", "4i", 0.3013, 0, 0.1511], ["In", "4i", 0.375, 0, 0.5621], ["S", "2c", 0, 0, 0.5], ["S", "4i", 0.0629, 0, 0.8041], ["S", "4i", 0.2409, 0, 0.3604], ["S", "4i", 0.3467, 0, 0.93]], "relaxed_in": "r²SCAN", "before_relaxation": {"source": "a calculated one from the Alexandria database", "space_group": "C2/m", "cell": {"a": 12.945, "b": 3.824, "c": 11.567, "beta": 96.39}, "sites": [["In", "2a", 0, 0, 0], ["In", "4i", 0.2992, 0, 0.1476], ["In", "4i", 0.3725, 0, 0.5569], ["S", "2c", 0, 0, 0.5], ["S", "4i", 0.0676, 0, 0.8055], ["S", "4i", 0.2399, 0, 0.36], ["S", "4i", 0.3474, 0, 0.9287]]}}, "values": {"formation_energy_eV_per_atom": -0.672, "energy_above_hull_meV_per_atom": 84, "cohesive_energy_eV_per_atom": 3.4, "band_gap_eV": 0.0, "states_at_fermi_level_per_eV_per_atom": 0.09, "unenhanced_sommerfeld_coefficient_mJ_per_K2_per_mol_of_atoms": 0.22, "density_g_per_cm3": 4.83, "volume_Å3_per_atom": 22.86, "magnetic_order": "none", "dimensions_of_bonding": 3, "is_polar": false, "nearest_neighbours_Å": {"In–S": 2.48}, "neighbours": {"In1 and In2": "6 S at 2.48 to 2.76 Å", "In3": "5 S (4 at 2.63 and 1 at 2.69 Å) [InS₅ square pyramid]", "S1 and S3": "4 In at 2.62 to 2.69 Å", "S2": "3 In (1 at 2.48 and 2 at 2.57 Å)", "S4": "5 In (1 at 2.68, 2 at 2.75 and 2 at 2.76 Å)"}, "shortest_distances_of_other_pairs_Å": {"In–In": 3.66}, "lowest_mixture_of_other_formulas": [{"formula": "In2S3", "space_group": "I4_1/amd", "share_of_atoms": 0.833, "formation_energy_eV_per_atom": -0.767, "structure_is_from": "the Materials Project"}, {"formula": "InS", "space_group": "P6_3/mmc", "share_of_atoms": 0.167, "formation_energy_eV_per_atom": -0.707, "structure_is_by_analogy": true}], "energy_above_that_mixture_meV_per_atom": 84}, "notes_on_the_results": {"notes": ["Through its 6 S, In1 shares edges with 8 In, and corners with 4 In (In–S–In 177°). Through its 6 S, In2 shares edges with 7 In, and corners with 5 In (In–S–In 124 to 177°). Through its 5 S, In3 shares edges with 5 In, and corners with 5 In (In–S–In 124 to 180°).", "The InS in the mixture lies 5 meV per atom below a measured form, which is in space group Pnnm (COD 1540925).", "No moments survive from a start with parallel spins."]}, "run_times": {"relaxation_and_ground_state": ["The learned potential PET-MAD, first guess at the structure, which DFT may not use (12 atoms): 12 s on 4 vCPUs (AMD EPYC).", "r²SCAN single point, 2 runs (12 atoms): 13 s (120 k-points, light settings) and 14 s (40 k-points, spin-polarised) on 4 vCPUs (AMD EPYC).", "r²SCAN single point, 2 runs (12 atoms): 8 s (120 k-points, spin-polarised, light settings) and 15 s (400 k-points) on 16 vCPUs (AMD EPYC).", "r²SCAN relaxation (12 atoms, 150 k-points, 6 steps): 15 s on 16 vCPUs (AMD EPYC).", "r²SCAN single point with band energies (12 atoms, 180 k-points, bands at 239 k-points): 15 s on 16 vCPUs (AMD EPYC).", "Together these used 17 vCPU-minutes."]}}